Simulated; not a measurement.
{"formula": "FeIr5", "space_group": "Amm2", "property": "relaxed structure and formation energy", "method": {"name": "r²SCAN", "program": "dft", "known_error": "On magnetic metals in our tests, it missed measured formation enthalpies by 0.08 eV per atom and volumes by 2% on average. Its competing phases and elements may have used any of our builds. Put on one zero, their energies agreed within 0.13 meV per atom in nine of ten, but about one magnetic run in fifty ended in another state."}, "notes": ["A learned potential took the relaxation's first steps, and DFT finished it. No distortion of lower symmetry was looked for, except any that an order of spins or orbitals brings, so the crystal may be unstable against one.", "The values with spin–orbit coupling rest on a further run, with no atom moved and the spins started along c. All the others leave it out.", "The hull is built from a list of measured and predicted phases of these elements, in the same method. Most of those were relaxed by a learned potential and then loosely by DFT, which in a few left the potential's cell as it was.", "In our tests the cohesive energies of 22 transition metals missed by 0.4 eV per atom on average, and a compound carries its elements' errors in proportion.", "The states at the Fermi level are averaged over about 0.1 eV.", "A label such as Ir1 counts that element's sites, in the structure's order.", "The formation energy is relative to ferromagnetic bcc Fe and fcc Ir.", "r²SCAN puts the magnetic metals Cr, Fe and Co too low in energy beside many of their compounds, so one that has been made can seem unstable, most of all where that element is among its competing phases. In our tests, the formation energies of CoSb, Co₂P, Zr₂Co, HfCo₂, FeGe, FeSi and Cr₃Si lay about 0.1 to 0.2 eV per atom above measured ones, but those of Pt's alloys with Cr or Fe (CrPt₃, FePt, FePt₃ and Fe₃Pt) lay about as far below.", "r²SCAN can give a metal moments that are too large, or that the real one lacks, and can choose the wrong order."], "values": {"formation_energy_eV_per_atom": -0.014, "energy_above_hull_meV_per_atom": 71, "cohesive_energy_eV_per_atom": 6.73, "band_gap_eV": 0.0, "states_at_fermi_level_per_eV_per_atom": 0.92, "unenhanced_sommerfeld_coefficient_mJ_per_K2_per_mol_of_atoms": 2.18, "density_g_per_cm3": 20.18, "volume_Å3_per_atom": 13.95, "magnetic_order": "ferromagnetic", "kind_of_order_is_decided_in_this_method": true, "net_moment_μB_per_formula_unit": 3.12, "formation_energy_with_spin_orbit_eV_per_atom": -0.018, "band_gap_with_spin_orbit_eV": 0.0, "states_at_fermi_level_with_spin_orbit_per_eV_per_atom": 0.93, "dimensions_of_bonding": 3, "is_polar": true, "nearest_neighbours_Å": {"Fe–Ir": 2.66, "Ir–Ir": 2.67}, "neighbours": {"Fe": "10 Ir (4 at 2.66, 4 at 2.69 and 2 at 2.71 Å) and 2 Fe at 2.72 Å [anticuboctahedron]", "Ir1": "10 Ir at 2.68 to 2.77 Å and 2 Fe at 2.71 Å [anticuboctahedron]", "Ir2": "2 Fe at 2.66 Å and 10 Ir (4 at 2.68, 4 at 2.72 and 2 at 2.77 Å) [anticuboctahedron]", "Ir3": "2 Fe at 2.66 Å and 10 Ir at 2.67 to 2.76 Å [anticuboctahedron]", "Ir4": "8 Ir at 2.67 to 2.72 Å and 4 Fe at 2.69 Å [anticuboctahedron]", "Ir5": "12 Ir at 2.69 to 2.76 Å [anticuboctahedron]"}, "lowest_mixture_of_other_formulas": [{"formula": "FeIr7", "space_group": "Fm-3m", "share_of_atoms": 0.889, "formation_energy_eV_per_atom": -0.071, "structure_is_from": "Alexandria"}, {"formula": "FeIr", "space_group": "Pm-3m", "share_of_atoms": 0.111, "formation_energy_eV_per_atom": -0.2, "structure_is_by_analogy": true}], "energy_above_that_mixture_meV_per_atom": 71}, "structure": {"cell": {"a": 4.361, "b": 2.725, "c": 14.083}, "sites": [["Fe", "2a", 0, 0, 0], ["Ir", "2a", 0, 0, 0.3339], ["Ir", "2a", 0, 0, 0.6623], ["Ir", "2b", 0.5, 0, 0.1079], ["Ir", "2b", 0.5, 0, 0.4448], ["Ir", "2b", 0.5, 0, 0.7782]], "relaxed_in": "r²SCAN", "before_relaxation": {"source": "a calculated one from the Alexandria database", "space_group": "Amm2", "cell": {"a": 4.388, "b": 2.744, "c": 14.154}, "sites": [["Fe", "2a", 0, 0, 0], ["Ir", "2a", 0, 0, 0.3347], ["Ir", "2a", 0, 0, 0.6613], ["Ir", "2b", 0.5, 0, 0.1065], ["Ir", "2b", 0.5, 0, 0.444], ["Ir", "2b", 0.5, 0, 0.7772]]}}, "notes_on_the_results": {"notes": ["Another structure of this formula, one from Alexandria in space group Cmmm, lies 49 meV per atom below the crystal. That structure has a formation energy of −0.063 eV per atom and 13.9 Å³ per atom, and is listed with 6 atoms in its primitive cell. On its own mesh of k-points, that structure's gap is zero in r²SCAN."]}, "run_times": {"relaxation_and_ground_state": ["The learned potential PET-OMat, first guess at the structure, which DFT may not use (6 atoms): 10 s on 4 vCPUs (AMD EPYC).", "r²SCAN single point, 9 runs (6 atoms): from 13 s (120 k-points, spin-polarised) to 50 s (1,080 k-points, spin-polarised) on 4 vCPUs (AMD EPYC), summing to 4.2 min.", "r²SCAN single point, 12 runs (spin-polarised): from 13 s (12 atoms, 270 k-points, light settings) to 76 s (24 atoms, 320 k-points) on 16 vCPUs (AMD EPYC), summing to 6.3 min.", "r²SCAN relaxation, 6 runs (spin-polarised): from 18 s (6 atoms, 450 k-points, 5 steps) to 64 s (24 atoms, 120 k-points, 5 steps) on 16 vCPUs (AMD EPYC), summing to 3.6 min.", "r²SCAN single point with band energies (6 atoms, 1,280 k-points, bands at 415 k-points, spin-polarised): 32 s on 16 vCPUs (AMD EPYC).", "r²SCAN single point with density of states (6 atoms, 288 k-points, 2,304-point k-mesh for the density of states, spin-polarised): 18 s on 16 vCPUs (AMD EPYC).", "r²SCAN+SOC single point with density of states (6 atoms, 288 k-points, 2,304-point k-mesh for the density of states): 40 s on 16 vCPUs (AMD EPYC).", "Together these used 3.3 vCPU-hours."]}}